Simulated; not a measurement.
{"formula": "Na3Pu2F8", "space_group": "Cmmm", "property": "magnetic ground state among collinear orders", "method": {"name": "r²SCAN+U (U = 1 eV on Pu)", "program": "dft", "known_error": "Our tests don't give its error for the magnetic order of a compound of Np or Pu, and it can choose the wrong order, or give one to a crystal that really has none."}, "notes": ["The moments are spins alone, and a site's is that within a sphere whose radius is about 0.4 of its atom's shortest bond.", "The values with spin–orbit coupling rest on a further run, with no atom moved and the spins started along c. All the others leave it out. A small change in an actinide's spin doesn't show that the coupling matters little.", "The polarisation is averaged over about 0.1 eV.", "The moments on plutonium are the spins alone, without the orbital moment, which opposes the spin and is usually as large or larger. The real moments on plutonium, and their order, may be quite different, and in many such metals they vanish. With five 5f electrons plutonium's real moment is about 1 μB at most, and with six it is zero, so a larger spin here doesn't mean a larger real moment."], "caution": "Some of these results are doubtful; see the notes after them.", "structure": {"cell": {"a": 7.999, "b": 11.516, "c": 3.952}, "sites": [["Na", "2a", 0, 0, 0], ["Na", "4h", 0.2733, 0, 0.5], ["Pu", "4i", 0, 0.2631, 0], ["F", "4j", 0, 0.1249, 0.5], ["F", "4j", 0, 0.3787, 0.5], ["F", "8p", 0.2385, 0.1234, 0]], "relaxed_in": "r²SCAN+U (U = 1 eV on Pu)", "starting_structure": "a calculated one from the Alexandria database"}, "values": {"magnetic_order": "ferromagnetic", "kind_of_order_is_decided_in_this_method": false, "net_moment_μB_per_formula_unit": 11.0, "magnetisation_T": 0.7, "site_moments_μB": {"Pu": 4.82}, "spin_polarisation_at_fermi_level_percent": 100, "whole_band_gap_of_the_insulating_spin_eV": 6.94, "with_spin_orbit": {"sizes_of_spin_moments_μB": {"Pu": 4.66}, "net_spin_moment_μB_per_formula_unit": 10.73}, "without_it_on_the_same_k_points": {"sizes_of_spin_moments_μB": {"Pu": 4.82}, "net_spin_moment_μB_per_formula_unit": 11.0}, "list_of_orders": [{"order": "parallel spins", "energy_meV_per_magnetic_atom": 0}, {"order": "spins opposed in none of the Pu–Pu pairs at 3.95 Å, none at 4.01 Å and all at 5.46 Å", "energy_meV_per_magnetic_atom": 0.1}, {"order": "spins opposed in none of the Pu–Pu pairs at 3.95 Å, half at 4.01 Å and none at 5.46 Å", "energy_meV_per_magnetic_atom": 3.1}, {"order": "spins opposed in none of the Pu–Pu pairs at 3.95 Å, half at 4.01 Å and all at 5.46 Å", "energy_meV_per_magnetic_atom": 3.1}, {"order": "spins opposed in all of the Pu–Pu pairs at 3.95 Å, none at 4.01 Å and none at 5.46 Å", "energy_meV_per_magnetic_atom": 21}]}, "ground_state": {"method": "r²SCAN+U", "program": "dft", "energy_above_hull_meV_per_atom": 72}, "notes_on_the_results": {"notes": ["By their coarse meshes of k-points, the list's energies can be several meV off.", "The lowest calculated mixture of competing phases rests on the fitted energy of Pu, with which that metal's compounds can be off by 1 eV for each of its atoms. Alloys and other metal-rich compounds of Pu are left out in r²SCAN+U, and one of them might lower the mixture.", "The magnetic order is undecided, since the lowest states are too close to rank with confidence. One of them has opposed spins and no net moment, and the values are for another.", "This is the lowest state found from 13 collinear starts. The list's distances and energies, per Pu, are from rougher runs with fewer k-points, on the structure relaxed from parallel spins. With the full k-points, and relaxed only where that promised a gain, the best other state lies within 0.1 meV per Pu of it. The list leaves out further states, from +5.1 up.", "The electrons with a U may settle in several states, and this is the lowest that a search found in this cell.", "It is a half-metal, with its gap in the minority spin.", "The crystal comes out as a metal with its U, which suits insulators: a U favours moments, and an order of charges or orbitals that would open a gap can be missed."]}}